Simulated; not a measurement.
{"film": "amorphous In–Ga–Zn oxide (In:Ga:Zn = 3:1:2)", "defect": "one added H", "method": "Plane-wave PAW DFT in VASP 6.6.1, with the potentials In_d, Ga_d_GW, Zn, O and H, at 450 eV, in a periodic amorphous cell of about 72 metal atoms, made self-consistent at the one k-point (¼, ¼, ¼). Each run begins with a rough one in PBEsol, which in a charged cell gives a BRMIX warning, as it starts from neutral atoms. Every run is a single point at a structure that r²SCAN relaxed in our DFT code, in a cell that a learned potential had quenched. A defect's structure is a minimum from a search about one site. It needn't be the lowest there, nor its charge the stable one. The cell has one defect for about 100 O, and a uniform background cancels any charge. Its O are matched to the perfect film's by the least movement, which also names any vacant site, and a distance from the defect is from the nearest of that site and its H. r²SCAN and LAK are meta-GGAs, and HSE06 is a screened hybrid. A shift is a core electron's binding energy, as XPS sees it, less its element's mean in the perfect cell. An initial-state shift has no hole, and is that of the depth of r²SCAN's 1s level, for the metals too. A shift with the hole comes from the cost in total energy of taking an electron from one atom's O 1s, In 3d, Ga 2p or Zn 2p shell and out of the cell, while the valence electrons relax, without spin, and the atoms and the other core electrons are held. That cost less the 1s level's depth is set against its mean over eight O, or two atoms of that metal, drawn at random from the perfect cell, and the difference is added to the initial-state shift. A defect's cell is aligned with the perfect one on the levels of the half of the atoms that lie furthest from the defect. The atoms described are any hydroxyl's O, the nearest metal to any H on metal and, where electrons are trapped, the nearby metal or pair of metals whose spheres gain most s electrons in r²SCAN. Beside an H, those must also match the metals that hold the electrons in our DFT code. If that leaves no O or no metal, the most changed one is added, which is that within 4 Å whose 1s level the defect moves most, up or down. In, Ga and Zn count as bonded to O within 2.65, 2.35 and 2.5 Å, and to H within 2.45, 2.2 and 2.25, and H to O within 1.3.", "film's_making": "The film is modelled by 7 cubic, periodic and stoichiometric cells of 168 atoms, with no surface and no hydrogen of their own. A learned potential cooled each from a melt, at 10 K/ps from 1,900 to 700 K, at no pressure. 1 more of this film's cells was dropped for beginning to crystallise. r²SCAN relaxed the cells to zero pressure, though a cube keeps a shear stress of about 1 GPa, and aged them: it put a vacancy (neutral, and +2) or a proton at each O, or a hydride beside each metal atom, relaxed, undid that and relaxed again, and kept any form that was over 0.04 eV lower with no O–O or metal–metal bond. A wider search can still find lower ones. A sputtered or ALD film isn't made so, and its structure may differ.", "known_errors": "An initial-state shift can have the wrong sign beside a defect: in our first 450 or so defects, r²SCAN's hole added 0.4 to 1.0 eV at a hydroxyl, and took 0.3 to 1.0 eV from a metal with trapped electrons, 0.2 ± 0.1 from a hydride's metal and 0.1 ± 0.2 from an O beside a vacancy. Beside a charged defect that was alone, with no free carriers, the shifts would be roughly 0.2 eV higher for each positive charge and lower for each negative one, which can be 100% of them, and that isn't added. The few drawn atoms leave the zero of the shifts with a hole unsure by about 0.04 eV, or 8% of a shift of 0.5 eV. In five defects' cells, a cutoff of 600 eV or four k-points moved r²SCAN's shifts by at most 0.01 eV, or 2% of their mean size. Between gases, such shifts were within about 5% of those of PySCF with all electrons, though each metal had only two or three gases. No larger cell was tried, and no second code has repeated a film.", "lab_check": "Against hydroxyls' measured O 1s shifts in eight crystalline hydroxides and oxyhydroxides, r²SCAN's were 14% (0.16 eV) off on average, mostly too small, which passes our bar of 25%. LAK's and HSE06's were 12% off. In amorphous InGaZnO₄, ZnGa₂O₄ and ZnAl₂O₄, seven separations of O 1s from a metal's line, less the same in that metal's own oxide, were 92% (0.23 eV) off in r²SCAN, which misses that bar, though the sources themselves scatter by 0.1 to 0.3 eV. The shifts of metal–metal bonds in GaSe and InSe had the right sign and were 33% too small, but are too few for a test. No shift at a vacancy or a hydride was checked.", "series": "XPS shifts: added H atoms in amorphous In–Ga–Zn oxide (In:Ga:Zn = 3:1:2)", "cell": {"name": "cell 3, site 135", "atoms_with_no_defect": "In36 Ga12 Zn24 O96", "side_Å": 13.04, "film's_density_g/cm³": 6.19}, "charge": "+1", "hydrogen_is": "a hydroxyl", "atoms_within_4_Å_of_the_defect_or_described_below,_by_their_numbers_in_this_cell,_xyz_in_Å": "H 168: 0.00 0.00 0.00; O 143: -0.80 0.57 -0.07; O 135: 1.69 -0.11 -0.60; Zn 65: -1.12 0.56 2.05; In 12: 0.46 0.87 -2.29; In 10: -2.56 -0.58 -0.49; O 72: -1.45 -2.44 -0.50; O 131: 0.70 0.44 2.84; Ga 45: 2.34 -1.78 -0.37; In 14: 2.49 1.60 0.32; O 79: -0.07 -1.03 -2.91; O 91: -2.35 -0.92 1.81; Ga 40: -0.27 -2.54 -1.85; O 124: 1.50 2.45 -1.42; O 102: 2.17 -2.29 1.39; O 148: -1.48 1.59 -2.79; Zn 70: 2.22 -0.89 2.71; O 136: 1.57 -2.95 -1.59; O 128: -1.79 2.44 2.18; O 137: 1.67 3.16 1.47; O 83: -3.69 1.26 -0.34", "atoms": [{"line": "O 1s of atom 143", "is": "a hydroxyl's O", "neighbours_(and_how_many_O_each_metal_has)": "Zn at 2.14 Å (5 O), In at 2.15 Å (6 O), In at 2.57 Å (6 O); H at 0.979 Å", "from_the_defect_Å": 0.98, "in_the_perfect_film": "Zn at 1.97 Å (4 O), In at 2.10 Å (6 O), In at 2.25 Å (6 O), In at 2.60 Å (6 O)", "moved_from_there_Å": 0.37, "initial-state_shift_in_r²SCAN_eV": 0.3, "of_which_the_change_from_the_perfect_film_eV": 1.01, "shift_with_the_hole_eV": {"r²SCAN": 0.89, "LAK": 1.04, "HSE06": 0.87}}, {"line": "In 3d of atom 12", "is": "the most changed metal within 4 Å", "neighbours": "O at 2.07, 2.08, 2.13, 2.20, 2.30 and 2.57 Å; nearest metal Ga at 3.34 Å", "from_the_defect_Å": 2.49, "in_the_perfect_film": "O at 2.10, 2.11, 2.14, 2.24, 2.25 and 2.43 Å; nearest metal Ga at 3.32 Å", "moved_from_there_Å": 0.34, "initial-state_shift_in_r²SCAN_eV": -0.07, "of_which_the_change_from_the_perfect_film_eV": 0.35, "shift_with_the_hole_eV": {"r²SCAN": -0.04, "LAK": -0.06, "HSE06": -0.02}}], "other_atoms_within_4_Å": {"columns": "the atom (and its neighbours), its distance from the defect in Å, its initial-state shift in r²SCAN, and the change in that from the perfect film, in eV", "rows": ["O 135 (In2Ga) 1.80 0.17 0.24", "Zn 65 (5 O, was 4 O) 2.40 -0.20 0.13", "In 10 (6 O) 2.68 -0.19 0.18", "O 72 (In2Ga) 2.89 -0.05 0.06", "O 131 (GaZn3) 2.95 0.49 -0.04", "Ga 45 (4 O) 2.97 0.13 0.05", "In 14 (5 O) 2.98 0.45 0.09", "O 79 (In2Ga) 3.08 -0.31 0.14", "O 91 (In2Zn) 3.11 -0.58 0.14", "Ga 40 (4 O) 3.16 0.01 0.07", "O 124 (In3Zn) 3.21 -0.43 0.07", "O 102 (InGaZn) 3.45 0.21 -0.01", "O 148 (InGaZn) 3.53 -0.14 0.20", "Zn 70 (4 O) 3.62 0.25 -0.01", "O 136 (Ga3) 3.70 0.81 0.00", "O 128 (In3Zn) 3.72 -0.10 0.13", "O 137 (InZn3) 3.86 0.21 0.06", "O 83 (In3Zn) 3.92 0.16 0.09"]}, "initial-state_shifts_in_r²SCAN_of_the_cell's_95_O_other_than_a_hydroxyl's": {"mean_change_from_the_perfect_film_of_the_12_within_4_Å_eV": 0.09, "greatest_eV": {"here": 0.97, "at_the_same_sites_in_the_perfect_film": 0.95}, "number_over_+0.8_eV": {"here": 2, "at_the_same_sites_in_the_perfect_film": 2}}, "rough_addition_to_the_shifts_beside_the_defect_if_it_were_alone,_with_no_background_or_free_carriers,_as_a_point_charge_in_the_film's_calculated_static_permittivity_eV": 0.18, "mean_seconds_for_one_hole_on_16_vCPUs,_with_the_last_two_starting_from_r²SCAN's_orbitals": {"the start in PBEsol": 190, "r²SCAN": 332, "LAK": 492, "HSE06": 2501}, "run_times": ["r²SCAN ground state, with core levels and field gradients, in VASP, 2 runs (168 to 169 atoms): 530 to 1,027 s each on 16 vCPUs (AMD EPYC, Intel Xeon).", "single points with a core hole in r²SCAN, then LAK, then HSE06, in VASP, 2 runs (169 atoms): 3,231 to 3,805 s each on 16 vCPUs (AMD EPYC).", "LAK ground state, with core levels and field gradients, in VASP (169 atoms): 1,092 s on 16 vCPUs (AMD EPYC).", "HSE06 ground state, with core levels and field gradients, in VASP (169 atoms): 3,967 s on 16 vCPUs (Intel Xeon)."]}